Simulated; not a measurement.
{"formula": "BaPb3O4", "space_group": "P-62c", "property": "relaxed structure and formation energy", "method": {"name": "r²SCAN", "program": "dft", "known_error": "On oxides and halides in our tests, it missed measured formation enthalpies by 0.07 eV per atom and volumes by 1% on average. Its competing phases and elements may have used any of our builds. Put on one zero, their energies agreed within 0.13 meV per atom in nine of ten, but about one magnetic run in fifty ended in another state."}, "notes": ["A learned potential took the relaxation's first steps, and DFT finished it. No distortion of lower symmetry was looked for, except any that an order of spins or orbitals brings, so the crystal may be unstable against one.", "The values with spin–orbit coupling rest on a further run, with no atom moved. All the others leave it out. In our tests on four compounds of Pb, formation energies lay 0.12 eV per atom below measured enthalpies on average without the coupling, and 0.03 below with it.", "The hull is built from a list of measured and predicted phases of these elements, in the same method. Most of those were relaxed by a learned potential and then loosely by DFT, which in a few left the potential's cell as it was.", "Without spin–orbit coupling, which lowers free atoms of Tl, Pb, Bi and Po, the cohesive energy is too high.", "A label such as O1 counts that element's sites, in the structure's order.", "The formation energy is relative to bcc Ba, fcc Pb and O₂ molecules.", "Our list of phases has no other structure of this formula, so none was compared.", "The relaxed crystal is itself among the listed phases, one from the Materials Project.", "The gap in r²SCAN is typically 20 to 30% too narrow, by our tests."], "values": {"formation_energy_eV_per_atom": -1.68, "energy_above_hull_meV_per_atom": 0, "cohesive_energy_eV_per_atom": 4.41, "band_gap_eV": 2.46, "gap_is_direct": true, "least_direct_gap_eV": 2.46, "density_g_per_cm3": 8.13, "volume_Å3_per_atom": 21.01, "magnetic_order": "none", "formation_energy_with_spin_orbit_eV_per_atom": -1.606, "band_gap_with_spin_orbit_eV": 2.39, "least_direct_gap_with_spin_orbit_eV": 2.39, "dimensions_of_bonding": 3, "is_polar": false, "nearest_neighbours_Å": {"Pb–O": 2.19, "Ba–O": 2.88}, "neighbours": {"Ba": "8 O (6 at 2.88 and 2 at 3.12 Å)", "Pb": "3 O at 2.19 Å [PbO₃ trigonal pyramid]", "O1": "3 Pb at 2.19 Å and 2 Ba at 3.12 Å", "O2": "2 Pb at 2.19 Å (123° apart) and 2 Ba at 2.88 Å"}, "shortest_distances_of_other_pairs_Å": {"Pb–Pb": 3.8, "Ba–Pb": 3.81}, "lowest_mixture_of_other_formulas": [{"formula": "PbO", "space_group": "P4/nmm", "share_of_atoms": 0.5, "formation_energy_eV_per_atom": -1.248, "structure_is_from": "the Materials Project"}, {"formula": "BaPbO2", "space_group": "P2_1/c", "share_of_atoms": 0.5, "formation_energy_eV_per_atom": -2.096, "structure_is_from": "our own calculations"}], "energy_above_that_mixture_meV_per_atom": -9}, "structure": {"cell": {"a": 7.892, "c": 6.233}, "sites": [["Ba", "2c", "1/3", "2/3", 0.25], ["Pb", "6h", 0.3458, 0.1653, 0.25], ["O", "2d", "2/3", "1/3", 0.25], ["O", "6g", 0.3959, 0, 0]], "relaxed_in": "r²SCAN", "before_relaxation": {"source": "a calculated one from the Materials Project", "space_group": "P-62c", "cell": {"a": 7.886, "c": 6.26}, "sites": [["Ba", "2c", "1/3", "2/3", 0.25], ["Pb", "6h", 0.3448, 0.1665, 0.25], ["O", "2d", "2/3", "1/3", 0.25], ["O", "6g", 0.3935, 0, 0]]}}, "notes_on_the_results": {"notes": ["Through its 8 O, Ba shares edges with 9 Pb, and corners with 8 Ba. Through its 3 O, Pb shares edges with 3 Ba, and corners with 4 Pb (Pb–O–Pb 120 to 123°).", "No moments survive from a start with parallel spins.", "The band gap is direct, at Γ."]}, "run_times": {"relaxation_and_ground_state": ["The learned potential PET-MAD, first guess at the structure, which DFT may not use (16 atoms): 20 s on 4 vCPUs (AMD EPYC).", "r²SCAN single point, 3 runs (16 atoms): from 8 s (36 k-points) to 17 s (150 k-points) on 4 vCPUs (Intel Xeon 6975P-C), summing to 39 s.", "r²SCAN relaxation (16 atoms, 36 k-points, 5 steps): 16 s on 4 vCPUs (Intel Xeon 6975P-C).", "r²SCAN single point with band energies, 2 runs (16 atoms, 36 k-points): 8 s (bands at 3 k-points) and 1.9 min (bands at 46 k-points) on 4 vCPUs (AMD EPYC).", "r²SCAN+SOC single point with band energies (16 atoms, 36 k-points, bands at 7 k-points): 74 s on 4 vCPUs (Intel Xeon Platinum 8488C).", "Together these used 18 vCPU-minutes."]}}